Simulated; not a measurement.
{"what": "the O 1s XPS line, atom by atom", "series": ["the O 1s line in this stack, by the atom's bonds and depth, with typical atoms of the commonest and the most unlike bondings", "the O 1s line of O in each bonding at an interface, from that of the amorphous SiO₂ there, by the stack"], "stack": "SiO₂ on Si(111) (model 2)", "model": "The clean cell has 271 atoms and is 11.5 × 13.3 Å in the plane. It repeats 19 Å of Si and 11 Å of amorphous SiO₂, with no vacuum. In the plane the Si has r²SCAN's lattice constant (a = 5.444 Å). The film is one small, fully bonded network of about 2.3 g/cm³, which stands in for the glass. The channel's atoms with one, two and three bonds to O number 7, 0 and 4 at interface 1, and 10, 0 and 1 at interface 2. The cell is one of 48 networks that were annealed by switching bonds under a model of springs, with four H atoms on chosen sorts of site. The learned potential PET-MAD relaxed the lowest, and r²SCAN chose among eight for a low energy, a clean gap, a small field in the channel and a usual density. The cell was aged until 47 anneals and pushes with PET-MAD proposed nothing that r²SCAN put 0.01 eV lower. r²SCAN then relaxed its atoms and its period. A real interface has many local structures, and this is only one.", "method": "XPS binding energies by ΔSCF in VASP 6.6.1, with plane waves to 420 eV and PAW potentials, in the screened hybrid HSE06, the meta-GGA r²SCAN and the GGA PBEsol, each self-consistent. A binding energy is the total energy with one core electron taken from one atom, less the ground state's, with the atoms held. The valence electrons relax about the hole. The hole is spherical and has no spin, and the other core electrons are frozen, so there are no multiplets, spin–orbit splittings, satellites or widths. The structures were relaxed beforehand in our DFT code's HSE06. The runs have the one k-point (¼, ¼, ¼). The electron leaves the cell, and the hole's periodic images are removed by this study's own solution of Komsa and Pasquarello's model, with the layers' calculated optical permittivities. That leaves a lone hole at its nearest interface, with the thick layer on each side going on for ever, and with any layer of under 8.5 Å between them as it is. No layer has free carriers. The PAW files are H, O and Si_GW. VASP's warning from BRMIX comes once, as a charged cell's run starts from neutral atoms' densities, and is harmless there. Where mixing didn't settle, a run went on by direct minimisation, and any error from FEXCP is that first try's.", "known_errors": "Against measurements, this study's HSE06 values (r²SCAN's at metals) were off on average by 0.32 eV (28.4%) in 55 shifts of atoms at interfaces or defects (with the right sign in 50 of the 51 of 0.3 eV or more), 0.33 eV (12.1%) in 16 shifts between layers (with the right sign in 16 of the 16 of 0.3 eV or more) and 0.42 eV (42% of a typical shift of 1 eV) in 38 lines counted from another element's or from a metal's Fermi level. Our marks are 25% with nine right signs in ten for each of the first two groups, and 0.5 eV for the third. By those, the first misses. Without GeO₂'s values, whose miss led us to change Ge's PAW file, the first group was 0.29 eV (26.6%) off, and the first misses. 49 more measured values have no calculated one. A measured peak's assignment to a bonding is itself often inferred, and some were measured on another shell, as Ga's and Ge's 3d. Of the shifts in the first two groups, O's 12 were 0.50 eV (32.1%) off. As a test of the frozen core, HSE06's shifts between gas molecules were set against all-electron ΔSCF in PySCF: O 1s was, on average over 15 shifts, 0.02 eV (1%) off. In r²SCAN, a cell of twice the area moved six shifts in three clean stacks by up to 0.04 eV (4% of a shift of 1 eV), and a 4 × 4 mesh of k-points by up to 0.01. A shift between two layers includes this model's interface dipole. Its error can only be judged from the band offsets, which have the functional's own error too. In our DFT code's HSE06 its barrier for holes from Si into amorphous SiO₂, as a mean over its interfaces, is 0.78 eV (17%) under the median of 4 laboratories' measurements.", "conventions": "A shift is positive where the binding energy is higher, and counts from a layer's mean line in the clean stack: O 1s from that of the amorphous SiO₂. A mean line is that of the layer's regular inner atoms, with their mean initial state and the mean screening of up to three of them. A shift's initial-state part is that of the core's Kohn–Sham level in the ground state, and its final-state part is the rest, which comes from how the hole is screened. Each binding energy is calculated as a difference from the same line in a gas, and put on an absolute scale by the measured O 1s at 539.9 eV in H₂O (as given in Huang, J. Chem. Theory Comput., 20, 7990, 2024). A shift uses no measured value. The valence edge of Si is its bulk's, at the layer's middle in the clean stack, in each functional's own bands, and a crystal's includes spin–orbit coupling. Its distance from this cell's last filled level is our DFT code's, with r²SCAN's for PBEsol. A measurement from the Fermi level is higher by that level's height over the edge. An IAO charge is an atom's charge in our DFT code's intrinsic atomic orbitals, in HSE06, without the hole. Atoms keep their numbers in the clean stack. A depth counts from the plane that divides two layers, which an interface's own atoms can lie on either side of. Both interfaces are Si(111) under SiO₂.", "mean_lines": [{"line": "O 1s", "layer": "amorphous SiO₂", "inner_atoms": 33, "of_which_a_hole_counts_in_the_mean": 3, "shift_eV": "the zero", "O 1s binding energy from the valence edge of Si, eV": {"HSE06": 532.17, "r²SCAN": 532.49, "PBEsol": 532.66}, "standard_deviation_of_their_initial_state_shifts_in_PBEsol_eV": 0.12, "slope_of_the_layer's_initial_state_shifts_along_z_in_PBEsol_eV_per_nm": -0.19, "part of the line that is screening by the other layers, in the continuum model, eV": -0.23}], "atoms_with_a_hole": [{"atom": "O203", "place": "0.1 Å into the Si from interface 1", "bonds_angstrom": {"Si147": 1.621, "Si141": 1.659}, "bond_angles_degrees": [126], "iao_charge": -0.91, "O 1s shift, eV": {"HSE06": -1.32, "r²SCAN": -1.32, "PBEsol": -1.31}, "parts_of_PBEsol's_shift_eV": {"initial_state": -0.19, "final_state": -1.12}}, {"atom": "O225", "place": "5.4 Å into the amorphous SiO₂ from interface 1", "bonds_angstrom": {"Si169": 1.618, "Si158": 1.621}, "bond_angles_degrees": [156], "iao_charge": -0.92, "O 1s shift, eV": {"HSE06": 0.07, "r²SCAN": 0.07, "PBEsol": 0.09}, "parts_of_PBEsol's_shift_eV": {"initial_state": 0.04, "final_state": 0.05}}, {"atom": "O259", "place": "5.5 Å into the amorphous SiO₂ from interface 1", "bonds_angstrom": {"Si161": 1.618, "Si159": 1.623}, "bond_angles_degrees": [144], "iao_charge": -0.92, "O 1s shift, eV": {"HSE06": 0.08, "r²SCAN": 0.07, "PBEsol": 0.07}, "parts_of_PBEsol's_shift_eV": {"initial_state": 0.08, "final_state": -0.01}}, {"atom": "O209", "place": "4.9 Å into the amorphous SiO₂ from interface 2", "bonds_angstrom": {"Si168": 1.61, "Si164": 1.618}, "bond_angles_degrees": [130], "iao_charge": -0.94, "O 1s shift, eV": {"HSE06": -0.17, "r²SCAN": -0.17, "PBEsol": -0.19}, "parts_of_PBEsol's_shift_eV": {"initial_state": -0.15, "final_state": -0.04}}, {"atom": "O149", "place": "0.7 Å into the amorphous SiO₂ from interface 2", "bonds_angstrom": {"H150": 0.963, "Si6": 1.647}, "bond_angles_degrees": [116], "iao_charge": -0.83, "O 1s shift, eV": {"HSE06": -1.06, "r²SCAN": -1.08, "PBEsol": -1.12}, "parts_of_PBEsol's_shift_eV": {"initial_state": -0.31, "final_state": -0.81}}], "agreement_of_the_functionals_on_those_shifts": {"margin": 0.1, "all methods": {"on_each_atom's_sign": {"agree": 3, "disagree": 0, "too_close_to_tell": 2}, "on_each_pair's_order": {"agree": 9, "disagree": 0, "too_close_to_tell": 1}}, "r²SCAN against HSE06": {"on_each_atom's_sign": {"agree": 3, "disagree": 0, "too_close_to_tell": 2}, "on_each_pair's_order": {"agree": 9, "disagree": 0, "too_close_to_tell": 1}, "mean_difference": -0.006, "mean_absolute_difference_as_percent_of_the_mean_size": 1.1, "mean_absolute_difference_in_changes_between_atoms_as_percent_of_their_mean_size": 1.3}, "PBEsol against HSE06": {"on_each_atom's_sign": {"agree": 3, "disagree": 0, "too_close_to_tell": 2}, "on_each_pair's_order": {"agree": 9, "disagree": 0, "too_close_to_tell": 1}, "mean_difference": -0.012, "mean_absolute_difference_as_percent_of_the_mean_size": 4.4, "mean_absolute_difference_in_changes_between_atoms_as_percent_of_their_mean_size": 4.8}}, "PBEsol's initial-state shifts of all the O atoms, with no hole": [{"layer": "amorphous SiO₂", "bonded_to": "one H and one Si", "atoms": 1, "mean_eV": -0.31}, {"layer": "amorphous SiO₂", "bonded_to": "two Si", "atoms": 83, "mean_eV": -0.02, "range_eV": [-0.32, 0.31]}], "median minutes for one hole on 32 CPUs, with each functional starting from the last one's orbitals": {"PBEsol": 4.7, "r²SCAN": 5.6, "HSE06": 26.6}, "run_times": ["single points of the ground state in VASP, in PBEsol, then r²SCAN, then HSE06 (271 atoms): 2,353 s on 32 vCPUs (AMD EPYC).", "single points with a core hole in VASP, in PBEsol, then r²SCAN, then HSE06, 5 runs (271 atoms): 1,456 to 3,896 s each on 32 vCPUs (AMD EPYC, Intel Xeon)."]}